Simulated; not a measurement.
{"title": "A matched pair for the selective deposition of Ru: RuO₄, with nPrCOOH as the inhibitor, on Ru(0001) and on SiOCH", "precursor": "RuO₄ [ruthenium tetroxide]", "inhibitor": "nPrCOOH [butanoic acid]", "co-reactant": "H₂ [hydrogen]", "series": ["Selective deposition: RuO₄ [ruthenium tetroxide], after each inhibitor, on two surfaces. The first is bare Ru(0001), and the second is methylated amorphous SiO₂ (a model of SiOCH), with 2.8 Si–CH₃ and 1.4 OH per nm²"], "method": "Plane-wave PAW DFT, on periodic slabs. Learned potentials quenched any glass and proposed the poses and paths, and r²SCAN+rVV10 refined the lowest, so it gives the structures, bond lengths and charges. The other functionals' energies are single points on those structures, with hybrids only where the slab has a gap. A lower pose or path may exist, and only a few sorts of first reaction were searched. On a layer those were up to three sorts at what is left of the surface, and one attack on the inhibitor.", "known_errors": "Such calculations failed our test of whether they predict a measured selectivity. A kinetic rule, which we fixed beforehand, turned their energies into a call of growth on one surface, on the other, or with no selectivity. It was right for 22 of 50 published cases (44%), where always saying “no selectivity” is right for 25. Of the 25 selective cases it got 6 and had 3 backwards, and it called 9 of the other 25 selective. Where all the functionals agreed it was right for 19 of 38. On 24 further cases it got 11, as does that same guess. This tests the slabs, the energies and that rule together, and says nothing of any one energy's accuracy. The simpler comparisons of rates that are given here weren't tested themselves, and neither they nor the methods' agreement should be read as a forecast of whether or where a film grows. Each surface is one small, ideal patch, which is taken to stay as it is. A rate is that of the most reactive site that was found, however scarce, so a face with few such sites can seem as reactive as one with many. Steps, grain boundaries, dirt, later reactions, the precursor's decomposition in the gas and the growth of nuclei are left out, so a ratio of first steps' rates isn't a film's selectivity. This method's transition states missed our check against measurements: r²SCAN+rVV10 put 18 of 19, mostly of small molecules on silicon and metals, lower against the gas than experiments do, and was off by 0.38 eV on average (76% of their mean size, or 3.7 decades in a rate at 250 °C), and rev-vdW-DF2 by 0.30 eV (59%). A second check judged r²SCAN+rVV10's mean errors by pass marks that we fixed beforehand. Its measurements are mostly of small molecules, and its desorptions mostly of weakly bound ones, near 200 K. The 55 free-energy barriers to desorption from metals were 22% off, mostly too high, which passes, but is no better than guessing one value for all (rev-vdW-DF2 was 30% off, mostly too low, and misses). Without Au and Ag r²SCAN+rVV10's error is 32%, which would miss. The 31 on bare oxides and graphite were 18% off, which passes (rev-vdW-DF2 was 29% off, and misses). The 20 prefactors of desorption were 1.5 decades off, mostly too high, which only just passes, but is no better than guessing one value for all. The 16 free-energy barriers to a first reaction on metals were 26% off, mostly too low, which misses (rev-vdW-DF2 was 26% off, mostly too low, and misses). The 14 free-energy barriers to a layer's decomposition on metals were 51% off, mostly too high, which misses, and is no better than guessing one value for all (rev-vdW-DF2 was 50% off, and misses). The worst was four times too high, in a perfect layer that left its fragments no free site, and 3 more layers gave no value. The 10 chances that a precursor reacts at a collision were 4.2 decades off, too high in 8, which misses, and is no better than guessing one value for all (rev-vdW-DF2 was 4.0 decades off, too high in 8, and misses). About half of those references are our estimates from the dose that saturates a face, whereas the calculation is for its best site. The 12 chances that H₂ or CH₄ reacts at a collision with a metal were 1.6 decades off, too high in 12, which passes (rev-vdW-DF2 was 1.0 decades off, too high in 10, and passes). The 43 full layers' densities were 27% off, which misses. On metals the outcome was right for 42 of 43 molecules that react on heating, and 18 of 27 that leave whole, which misses. Another 5 of its slowest cases hadn't ended. No rate was checked for a precursor of Mo, Ru or Hf, on a native oxide, or for any precursor on a layer. The SiOCH slab may not be in its lowest form. ", "definitions": "Energies are electronic ones, in eV, with no zero-point term. A binding energy, a top and a reaction energy count from the surface and the molecule apart, and are negative where they lie lower. A reaction's top is its highest saddle, or what stands in for one, and its products may lie higher still. Its barrier is that top above the whole molecule's bound state, as it's given. No barrier was searched between that state and the gas or a path's start, so the desorption barrier is taken as the binding's size. A reaction's values are those of the site where its path was followed, and its product may lie lower at another. A table of the fastest reaction's rates takes each method's own fastest at each temperature. But on a layer each reaction's way in from the gas was followed too, and gives the top where it's the harder step. A layer's loss counts from the intact layer, with any co-reactant apart. It's that of one of the better-held molecules, so a weaker one may go sooner, and the last ones later. A method that has no value for it is given r²SCAN+rVV10's in the fates. Those and the uptakes are a freshly dosed layer's, before any co-reactant. A star marks what is bound to the surface, and ·H a molecule or ligand that has taken up a hydrogen.", "rates": {"about": "Rates are by transition-state theory, from each named method's energies on r²SCAN+rVV10's structures, with a value for each temperature. The spread is the range of the methods' logarithms. rev-vdW-DF2 and optB88-vdW are close kin, so their agreement shows little. Gases are ideal, with their translation, rigid rotation, symmetry number and spin. Calculated vibrations are r²SCAN+rVV10's harmonic ones, of the whole molecule and of the surface's light atoms that it engages. A small imaginary one counts as real, and any under 50 cm⁻¹ is raised to that. Vibrations from the clean face are r²SCAN+rVV10's harmonic ones for the same sort of state without the inhibitor, so they leave out any entropy that crowding takes. Estimated vibrations come from a rule of ours, which turns a gas's rigid motions into soft vibrations and is fitted to calculated ones, so their prefactors are only typical ones. On 919 calculated states, most of them outside that fit, it misses the free energy's thermal part by 12% on average (about 13-fold in a rate at 280 °C), and by far more with bulky ligands, so it's shifted to match a like calculated state where there is one. Every site is taken to cover 0.2 nm², to match the calculated one, to ignore its neighbours and to trap each molecule that strikes it while it's empty. Desorption follows from that by detailed balance. “At once” marks a constant over kT/h, about 10¹³ s⁻¹, where this theory fails and no spread is given. A reaction's rate is how fast an unreacted site is converted for good, if that were its only reaction. A product can fall back until its by-product leaves, or until a further step uses it up, which is assumed to take a second. Only the time that a site spends unreacted is counted, unless a reaction's note says otherwise, so a rate can exceed that step's. A layer's group that leaves as a molecule counts as lost only once it's in the gas. An H atom that splits off an arriving molecule on a metal is assumed not to return. The rate includes the wait for a molecule, so it can't exceed the collisions, and methods that all reach that limit may still differ on the barrier. Tunnelling, other conformers and a weakly bound molecule's free gliding are left out, so the spread isn't the whole error. These are single steps on an ideal face, and not rates of growth.", "celsius": [150, 250, 350], "pressures_Pa": {"precursor": 10, "inhibitor": 100, "co-reactant": 100}}, "surfaces": {"Ru(0001)": {"is": "bare Ru(0001)", "work_function_eV": {"r²SCAN+rVV10": 5.15}}, "SiOCH": {"is": "methylated amorphous SiO₂ (a model of SiOCH), with 2.8 Si–CH₃ and 1.4 OH per nm²", "note": "This is one patch of 1.5 nm² of one glass, whose sites differ from each other and from other patches'. It has strained small rings, and hollows about 5 Å deep. Its methyls are all on top, where a real low-k film also has them inside, and often pores.", "slab's_band_edges_from_the_vacuum_eV": {"r²SCAN+rVV10": {"highest_filled": -7.73, "lowest_empty": -1.43}, "HSE06-D3(BJ)": {"highest_filled": -8.57, "lowest_empty": -1.24}}}}, "precursor_on_the_clean_surfaces": {"Ru(0001)": {"doubts": ["Some of these results are doubtful; see the notes after them."], "whole_molecule": {"held_by": "9 bonds between its O and the face's Ru and 1 bond between its Ru and the face's Ru", "shortest_distances_Å": {"its O to the face's Ru": 2.13, "its Ru to the face's Ru": 2.78}, "its_most_stretched_bond": "Ru–O, by 17%", "bader_charge_of_the_bound_molecule_e": -1.9, "binding_energy_eV": {"r²SCAN+rVV10": -4.76, "rev-vdW-DF2": -4.09, "optB88-vdW": -4.15, "spread": "0.67 eV (14%)"}, "vibrations": "calculated", "desorption": {"log10_prefactor_per_second_at_250_C": 16.8, "log10_rate_constant_per_second": {"r²SCAN+rVV10": [-39.2, -28.5, -21.2], "rev-vdW-DF2": [-31.1, -21.9, -15.7], "optB88-vdW": [-31.9, -22.5, -16.2], "spread": [8.1, 6.6, 5.5]}}}, "fastest_reaction_by_r²SCAN+rVV10_at_250_C": {"equation": "RuO₄ → RuO₃* + O*", "doubts": ["Some of these results are doubtful; see the notes after them."], "sort": "scission of its Ru–O bond", "lengths_at_its_top_Å": {"Ru–O, parting": 2.31}, "bader_charge_of_the_gas's_atoms_at_its_end_e": -2.4, "reaction_energy_eV": {"r²SCAN+rVV10": -5.64, "rev-vdW-DF2": -4.83, "optB88-vdW": -4.86, "spread": "0.81 eV (14%)"}, "vibrations": "calculated", "notes_on_the_results": {"doubts": ["One of its bonds parts where no saddle was located, so its saddle is that of another stage.", "Its reaction energy is that of a lower form of the product, to which no way was calculated."]}}, "notes_on_the_results": {"doubts": ["The search for poses also met a reacted state (RuO₄ → RuO₂* + O* + O*) at about -6.7 eV in r²SCAN+rVV10, below the bound molecule and every product on the surface that is given. No path to it is given, so the molecule may be held more firmly than these values and rates suggest.", "One of its paths starts from a minimum at about -5.3 eV in r²SCAN+rVV10, which lies below the bound molecule but wasn't counted as whole. A molecule that settles there is held more firmly, and may face higher barriers, than is given."]}}, "SiOCH": {"cell": "1.45 nm², 109 atoms before the gas, 1×1 k-points and 540 eV", "doubts": ["Some of these results are doubtful; see the notes after them."], "whole_molecule": {"held_by": "1 hydrogen bond between its O and the face's H", "shortest_distances_Å": {"its O to the face's H": 2.04}, "bader_charge_of_the_bound_molecule_e": -0.03, "binding_energy_eV": {"r²SCAN+rVV10": -0.6, "rev-vdW-DF2": -0.48, "optB88-vdW": -0.69, "HSE06-D3(BJ)": -0.7, "ωB97M-V": -0.58, "spread": "0.22 eV (37%)"}, "vibrations": "calculated", "desorption": {"log10_prefactor_per_second_at_250_C": 15.4, "log10_rate_constant_per_second": {"r²SCAN+rVV10": [9.5, 10.7, 11.4], "rev-vdW-DF2": [11.0, 11.9, 12.5], "optB88-vdW": [8.5, 9.8, 10.7], "HSE06-D3(BJ)": [8.4, 9.8, 10.6], "ωB97M-V": [9.8, 10.9, 11.6], "spread": [2.6, 2.1, 1.9]}}}, "fastest_reaction_by_r²SCAN+rVV10_at_250_C": {"equation": "C–H* + RuO₄ → C–(RuO₄·H)*", "doubts": ["Some of these results are doubtful; see the notes after them."], "sort": "addition of the face's C–H to two of its oxo ligands", "lengths_at_its_top_Å": {"C–H, parting": 1.49, "H–O, forming": 1.12, "O–C, forming": 2.27}, "bader_charge_of_the_gas's_atoms_at_its_end_e": -1.21, "reaction_energy_eV": {"r²SCAN+rVV10": -1.36, "rev-vdW-DF2": -1.07, "optB88-vdW": -1.23, "HSE06-D3(BJ)": -2.16, "ωB97M-V": -2.54, "spread": "1.47 eV (108%)"}, "vibrations": "calculated", "log10_prefactor_per_second_at_250_C": 11.5, "notes_on_the_results": {"doubts": ["Its reaction energy is that of a lower form of the product, to which no way was calculated."]}}, "other_reactions": [{"equation": "O–H* + RuO₄ → O–RuO₃(OH)*", "r²SCAN+rVV10": {"reaction_energy_eV": 0.54}, "notes_on_the_results": {"doubts": ["At 250 °C its product mostly falls back."]}}], "notes_on_the_results": {"doubts": ["The search for poses also met a reacted state at about -1.7 eV in r²SCAN+rVV10, below the bound molecule and every product on the surface that is given. No path to it is given, so the molecule may be held more firmly than these values and rates suggest."]}}}, "inhibitor_on_the_clean_surfaces": {"Ru(0001)": {"whole_molecule": {"held_by": "1 bond between its O and the face's Ru", "shortest_distances_Å": {"its O to the face's Ru": 2.14}, "its_most_stretched_bond": "O–H, by 4%", "bader_charge_of_the_bound_molecule_e": -0.05, "binding_energy_eV": {"r²SCAN+rVV10": -1.27, "rev-vdW-DF2": -1.04, "optB88-vdW": -1.12, "spread": "0.23 eV (18%)"}, "vibrations": "calculated", "desorption": {"log10_prefactor_per_second_at_250_C": 17.3, "log10_rate_constant_per_second": {"r²SCAN+rVV10": [2.9, 5.7, 7.5], "rev-vdW-DF2": [5.6, 7.9, 9.4], "optB88-vdW": [4.7, 7.2, 8.8], "spread": [2.7, 2.2, 1.9]}}}, "fastest_reaction_by_r²SCAN+rVV10_at_250_C": {"equation": "nPrCOOH → C₄H₇O₂* + H*, by C–H scission", "doubts": ["Some of these results are doubtful; see the notes after them."], "sort": "scission of one of its C–H bonds", "lengths_at_its_top_Å": {"C–H, parting": 1.44}, "bader_charge_of_the_gas's_atoms_at_its_end_e": -0.74, "vibrations": "calculated", "log10_prefactor_per_second_at_250_C": 12.0, "notes_on_the_results": {"doubts": ["Its reaction energy is that of a lower form of the product, to which no way was calculated."]}}, "other_reactions": [{"equation": "nPrCOOH → C₄H₇O₂* + H*, by O–H scission", "doubts": ["Some of these results are doubtful; see the notes after them."], "notes_on_the_results": {"doubts": ["Its reaction energy is that of a lower form of the product, to which no way was calculated."]}}]}, "SiOCH": {"cell": "1.45 nm², 109 atoms before the gas, 1×1 k-points and 540 eV", "whole_molecule": {"held_by": "1 hydrogen bond between its O and the face's H and 1 hydrogen bond between its H and the face's O", "shortest_distances_Å": {"its O to the face's H": 1.73, "its H to the face's O": 1.87}, "bader_charge_of_the_bound_molecule_e": 0.01, "binding_energy_eV": {"r²SCAN+rVV10": -0.97, "rev-vdW-DF2": -0.91, "optB88-vdW": -1.12, "HSE06-D3(BJ)": -1.0, "ωB97M-V": -0.97, "spread": "0.21 eV (22%)"}, "vibrations": "calculated", "desorption": {"log10_prefactor_per_second_at_250_C": 17.9, "log10_rate_constant_per_second": {"r²SCAN+rVV10": [7.7, 9.6, 11.0], "rev-vdW-DF2": [8.3, 10.1, 11.4], "optB88-vdW": [5.8, 8.1, 9.7], "HSE06-D3(BJ)": [7.3, 9.3, 10.7], "ωB97M-V": [7.6, 9.6, 10.9], "spread": [2.5, 2.0, 1.7]}}}, "fastest_reaction_by_r²SCAN+rVV10_at_250_C": {"equation": "OH* + nPrCOOH → C₄H₇O₂* + H₂O", "sort": "condensation of its O–H with the face's O–H group", "lengths_at_its_top_Å": {"O–H, parting": 1.16, "Si–O, parting": 1.79, "H–O, forming": 1.23, "Si–O, forming": 1.82}, "reaction_energy_with_the_by_product_in_the_gas_eV": {"r²SCAN+rVV10": -0.05, "rev-vdW-DF2": 0.0, "optB88-vdW": -0.19, "HSE06-D3(BJ)": -0.08, "ωB97M-V": -0.13, "spread": "0.19 eV"}, "desorption_barrier_of_the_by_product_eV": {"r²SCAN+rVV10": 0.4, "rev-vdW-DF2": 0.37, "optB88-vdW": 0.43, "HSE06-D3(BJ)": 0.4, "ωB97M-V": 0.37, "spread": "0.06 eV (15%)"}, "vibrations": "calculated", "log10_prefactor_per_second_at_250_C": 12.1}, "other_reactions": [{"equation": "nPrCOOH → C₄H₇O₂* + H*, by O–H scission, opening one of the face's Si–O bonds", "doubts": ["Some of these results are doubtful; see the notes after them."], "notes_on_the_results": {"doubts": ["At 250 °C its product mostly falls back.", "Its reaction energy is that of a lower form of the product, to which no way was calculated."]}}]}}, "inhibitor_layers": {"Ru(0001)": {"form": "a layer of C₄H₇O₂ from nPrCOOH, held by O–Ru bonds (nPrCOOH → C₄H₇O₂* + ½ H₂)", "molecules_in_the_cell": 10, "molecules_per_nm2": 6.3, "height_Å": 6.6, "bonds_to_the_face": {"O–Ru": {"for_each_molecule": 2.0, "mean_Å": 2.09}}, "share_of_the_face_hidden_from_above": 1.0, "widest_opening_from_above_Å": 0.0, "widest_opening_with_one_missing_Å": 1.8, "energy_of_adding_the_first_eV": {"r²SCAN+rVV10": -1.7, "rev-vdW-DF2": -1.46, "optB88-vdW": -1.58, "spread": "0.24 eV (14%)"}, "loss_by_heat": {"equation": "C₄H₇O₂* → C₄H₇O* + O*", "doubts": ["An acid's layer on a metal may also decompose by C–H scission, which wasn't searched, and so may go far sooner than this.", "Some of these results are doubtful; see the notes after them."], "reaction_energy_eV": {"r²SCAN+rVV10": 1.13, "rev-vdW-DF2": 0.97, "optB88-vdW": 1.03, "spread": "0.16 eV (14%)"}, "vibrations": "calculated and estimated", "log10_rate_of_crossing_its_top_per_molecule_per_second": {"r²SCAN+rVV10": [-4.8, -1.4, 1.0], "rev-vdW-DF2": [-2.0, 0.9, 2.9], "optB88-vdW": [-3.1, 0.0, 2.1], "spread": [2.8, 2.3, 1.9]}, "notes_on_the_results": {"doubts": ["By r²SCAN+rVV10 at 250 °C its product mostly falls back, so its rate of crossing is an upper limit on its decomposing by this path.", "In C₄H₇O₂* → C₄H₇O* + O* nothing was followed to the gas. Its products lie where the path ended, which may be far above their lowest places. So the molecule may decompose nearly as fast as it crosses that top."]}}}, "SiOCH": {"form": "a layer of C₄H₇O₂ from nPrCOOH, held by O–Si bonds, in place of some of the face's OH (nPrCOOH + OH* → C₄H₇O₂* + H₂O)", "doubts": ["Some of these results are doubtful; see the notes after them."], "molecules_in_the_cell": 1, "molecules_per_nm2": 0.7, "height_Å": 2.2, "bonds_to_the_face": {"O–Si": {"for_each_molecule": 1.0, "mean_Å": 1.66}}, "share_of_the_face_hidden_from_above": 0.2, "widest_opening_from_above_Å": 10.1, "face's_protons_left_in_the_cell": {"O–H": 1}, "energy_of_adding_the_first_eV": {"r²SCAN+rVV10": -0.14, "rev-vdW-DF2": -0.1, "optB88-vdW": -0.26, "HSE06-D3(BJ)": -0.16, "ωB97M-V": -0.21, "spread": "0.16 eV (114%)"}, "loss_by_H₂": {"equation": "C₄H₇O₂* + H₂ → nPrCOOH + H*", "reaction_energy_with_the_by_product_in_the_gas_eV": {"r²SCAN+rVV10": 1.22, "rev-vdW-DF2": 1.07, "optB88-vdW": 1.29, "HSE06-D3(BJ)": 1.11, "ωB97M-V": 1.23, "spread": "0.22 eV (18%)"}, "vibrations": "calculated", "log10_rate_per_molecule_per_second": {"r²SCAN+rVV10": [-14.4, -11.0, -8.7], "rev-vdW-DF2": [-13.9, -10.6, -8.4], "optB88-vdW": [-14.7, -11.3, -9.0], "HSE06-D3(BJ)": [-13.6, -10.4, -8.2], "ωB97M-V": [-16.5, -12.8, -10.2], "spread": [2.9, 2.4, 2.0]}}, "notes_on_the_results": {"doubts": ["The layer that we call full hides 20% of the face, not counting the face's own groups, and has an opening 10.1 Å wide. Molecules in another form might fill that."]}}}, "precursor_on_a_full_layer": {"Ru(0001)": {"note": "These take the layer as given, though r²SCAN+rVV10 doesn't show it to stay at 350 °C.", "doubts": ["Some of these results are doubtful; see the notes after them."], "whole_molecule": {"held_by": "the charge that it has traded with the surface, with no bond or hydrogen bond, going by distances", "shortest_distances_Å": {"its O to an inhibitor's H": 2.33}, "height_of_its_Ru_above_the_undisturbed_layer's_highest_heavy_atom_Å": 2.3, "bader_charge_of_the_bound_molecule_e": -0.5, "binding_energy_eV": {"r²SCAN+rVV10": -0.84, "rev-vdW-DF2": -0.72, "optB88-vdW": -0.86, "spread": "0.14 eV (17%)"}, "vibrations": "estimated", "desorption": {"log10_prefactor_per_second_at_250_C": 15.4, "log10_rate_constant_per_second": {"r²SCAN+rVV10": [6.7, 8.4, 9.5], "rev-vdW-DF2": [8.2, 9.6, 10.5], "optB88-vdW": [6.5, 8.2, 9.3], "spread": [1.7, 1.4, 1.2]}}}, "fastest_reaction_by_r²SCAN+rVV10_at_250_C": {"equation": "[C₄H₆O₂]H* + RuO₄ → [C₄H₆O₂]ORuO₂(OH)*, where the inhibitor's group is in square brackets", "doubts": ["Some of these results are doubtful; see the notes after them."], "sort": "an attack at a C–H bond of the inhibitor's, whose carbon is bonded to C", "lengths_at_its_top_Å": {"C–H, parting": 1.6, "H–O, forming": 1.07, "C–O, forming": 2.2}, "reaction_energy_eV": {"r²SCAN+rVV10": -1.62, "rev-vdW-DF2": -1.3, "optB88-vdW": -1.42, "spread": "0.32 eV (20%)"}, "vibrations": "estimated", "log10_prefactor_per_second_at_250_C": 10.9, "notes_on_the_results": {"doubts": ["Its saddle wasn't followed down to the reactants and the products."]}}, "notes_on_the_results": {"doubts": ["The whole precursor binds more strongly once it has entered between the inhibitors, which is listed as a reaction.", "The bound precursor is partly or wholly an ion, with no bond to the face or the layer. Such ions repel, so this binding holds only for about one to a cell, and doesn't show that they would fill the sites. No hybrid checked that transfer of charge, which semilocal functionals tend to overstate."]}}, "SiOCH": {"cell": "1.45 nm², with 120 atoms in the slab and its layer, 1×1 k-points and a cutoff of 540 eV", "not_searched": ["The clean face's reaction O–H* + RuO₄ → O–RuO₃(OH)* wasn't searched here."], "whole_molecule": {"held_by": "no bond or hydrogen bond, going by distances", "shortest_distances_Å": {"its O to the face's Si": 3.13}, "height_of_its_Ru_above_the_undisturbed_layer's_highest_heavy_atom_Å": -0.8, "bader_charge_of_the_bound_molecule_e": -0.05, "binding_energy_eV": {"r²SCAN+rVV10": -0.46, "rev-vdW-DF2": -0.27, "optB88-vdW": -0.45, "HSE06-D3(BJ)": -0.47, "ωB97M-V": -0.43, "spread": "0.20 eV (43%)"}, "vibrations": "estimated", "desorption": {"log10_prefactor_per_second_at_250_C": 15.4, "log10_rate_constant_per_second": {"r²SCAN+rVV10": [11.2, 12.0, 12.6], "rev-vdW-DF2": ["at once", "at once", "at once"], "optB88-vdW": [11.3, 12.1, 12.6], "HSE06-D3(BJ)": [11.1, 12.0, 12.5], "ωB97M-V": [11.6, 12.4, 12.8]}}}, "fastest_reaction_by_r²SCAN+rVV10_at_250_C": {"equation": "[C₄H₆O₂]H* + RuO₄ → [C₄H₆O₂]ORuO₂(OH)*, where the inhibitor's group is in square brackets", "sort": "an attack at a C–H bond of the inhibitor's, whose carbon is bonded to C", "lengths_at_its_top_Å": {"C–H, parting": 1.48, "H–O, forming": 1.12, "C–O, forming": 2.47}, "reaction_energy_eV": {"r²SCAN+rVV10": -1.04, "rev-vdW-DF2": -0.74, "optB88-vdW": -0.85, "HSE06-D3(BJ)": -1.8, "ωB97M-V": -2.25, "spread": "1.51 eV (145%)"}, "vibrations": "calculated and estimated", "log10_prefactor_per_second_at_250_C": 12.2}, "other_reactions": [{"equation": "C–H* + RuO₄ → C–(RuO₄·H)*", "r²SCAN+rVV10": {"reaction_energy_eV": -0.92}}]}}, "precursor_on_a_layer_with_one_molecule_missing": {"Ru(0001)": {"note": "These take the layer as given, though r²SCAN+rVV10 doesn't show it to stay at 350 °C.", "doubts": ["Some of these results are doubtful; see the notes after them."], "whole_molecule": {"held_by": "the charge that it has traded with the surface, with no bond or hydrogen bond, going by distances", "shortest_distances_Å": {"its O to an inhibitor's H": 2.35}, "height_of_its_Ru_above_the_undisturbed_layer's_highest_heavy_atom_Å": 1.0, "bader_charge_of_the_bound_molecule_e": -0.58, "binding_energy_eV": {"r²SCAN+rVV10": -1.02, "rev-vdW-DF2": -0.8, "optB88-vdW": -0.98, "spread": "0.22 eV (22%)"}, "vibrations": "estimated", "desorption": {"log10_prefactor_per_second_at_250_C": 15.4, "log10_rate_constant_per_second": {"r²SCAN+rVV10": [4.6, 6.7, 8.1], "rev-vdW-DF2": [7.2, 8.8, 9.8], "optB88-vdW": [5.1, 7.1, 8.4], "spread": [2.6, 2.1, 1.7]}}}, "other_reactions": [{"equation": "[C₄H₆O₂]H* + RuO₄ → [C₄H₆O₂]ORuO₂(OH)*, where the inhibitor's group is in square brackets", "doubts": ["Some of these results are doubtful; see the notes after them."], "notes_on_the_results": {"doubts": ["Its saddle wasn't followed down to the reactants and the products."]}}], "notes_on_the_results": {"doubts": ["The whole precursor binds more strongly once it has entered between the inhibitors, which is listed as a reaction.", "The bound precursor is partly or wholly an ion, with no bond to the face or the layer. Such ions repel, so this binding holds only for about one to a cell, and doesn't show that they would fill the sites. No hybrid checked that transfer of charge, which semilocal functionals tend to overstate."]}}, "SiOCH": "The cell holds one molecule, so this is the clean surface."}, "comparison": {"about": "These are calculated steps on ideal slabs, and no forecast of whether or where a film grows, even where the methods agree. A rule that we built on such steps called 22 of 50 published cases of selective deposition rightly (44%), where always saying “no selectivity” gets 25. What follows comes from the same states as the rates above. The precursor's uptake is how often an empty site gains it for at least a second. Where the bound molecule stays that long, every collision is assumed to count, less any that a calculated saddle before that state turns back. Otherwise it's the collisions times the chance of its likeliest reaction that leaves its central atom there. It has a range where a product can fall back or carry that atom off, or where the whole molecule, if it ignored its neighbours, would fill most sites but leaves within a second, as the further step that uses that state up takes a second or no time. Where r²SCAN+rVV10 has a by-product leave within that second, its calculated exit is the further step, and gives no range. By our own criterion the inhibitor stays where a lone molecule takes the layer's form within 100 s at 100 Pa, and then can't return to the gas within a second. A form that loses an H to a metal, or an acidic one to a bare metallic nitride's N or a metal's adsorbed O (whose hop to the metal is assumed), stays instead unless it's over 0.2 eV uphill in free energy, with that H adsorbed or gone as H₂ at 0.1 Pa, and always where we lack the H's energy. The layer is then taken to be complete, unless heat removes one of its molecules, or takes one over the top of a scission on a metal (other than a β hydrogen's), within a second, which may only thin it, and the precursor then has no rate. Nor has it where a form that wouldn't last crosses such a top, or loses one of two fragments other than H, sooner than it returns to the gas. Otherwise, where no form stays the surface is taken to be clean, though a few molecules may still break there, and where only another form does, whose layer wasn't calculated, the precursor has no rate. A layer is full by our own cut-off on what a further molecule gains, and a missing molecule's site is as it was before the inhibitor came. Further bonds, cross-links and reactions of a molecule's leftover ligands are left out, and only a few sorts of loss were searched. A form that has given off a by-product is assumed not to return, though on a hydroxylated oxide it might, by taking a neighbouring OH's proton.", "the_inhibitor's_fate": {"Ru(0001)": {"note": "These leave out a possible way of decomposing, which wasn't searched.", "r²SCAN+rVV10": ["stays", "stays", "thins or decomposes"], "rev-vdW-DF2": ["stays", "thins or decomposes", "thins or decomposes"], "optB88-vdW": ["stays", "thins or decomposes", "thins or decomposes"]}, "SiOCH": {"note": "These leave out its decomposition, which has no calculated rate.", "r²SCAN+rVV10": ["stays", "stays", "stays"], "rev-vdW-DF2": ["stays", "stays", "stays"], "optB88-vdW": ["stays", "stays", "stays"], "HSE06-D3(BJ)": ["stays", "stays", "stays"], "ωB97M-V": ["stays", "stays", "stays"]}}, "log10_of_the_precursor's_uptake_on_Ru(0001)_over_that_on_SiOCH": {"without the inhibitor": {"r²SCAN+rVV10": [13.2, 11.5, 10.2], "rev-vdW-DF2": [13.8, 11.9, 10.6], "optB88-vdW": [12.0, 10.5, 9.5], "spread": [1.8, 1.4, 1.1]}}, "at_250_C": {"the inhibitor": "By r²SCAN+rVV10, on Ru(0001) the inhibitor stays, and on SiOCH it stays. On Ru(0001) heat breaks up a better-held molecule of the layer in very roughly 10^1 s (C₄H₇O₂* → C₄H₇O* + O*, +1.1 eV), though its fragments lie so high, where its path ended, that they would nearly always rejoin. What that leaves can differ from the calculated gap. On Ru(0001) the layer may decompose far sooner than calculated, by a scission that wasn't searched. On Ru(0001) no rate is given for the layer's loss by H₂. On SiOCH the layer that we call full hides only 20% of the face, not counting any groups of the face's own. On SiOCH no rate is given for the layer's loss by heat. By rev-vdW-DF2 and optB88-vdW, on Ru(0001) it thins or decomposes. The film's own surface is like Ru(0001), so in this model further doses of the inhibitor would fare on the film as they do there.", "without the inhibitor": "By r²SCAN+rVV10, on Ru(0001) the precursor binds by 4.8 eV and stays, and is assumed to be taken up at every collision, which is an upper limit, as any barrier on its way in is left out. On SiOCH the precursor is taken up by reacting (C–H* + RuO₄ → C–(RuO₄·H)*), at about 10^-7 s⁻¹. On SiOCH a reaction whose path wasn't found could be faster. Its calculated uptake is at least tenfold faster on Ru(0001) by all 3 methods."}}, "run_times": {"about": "Measured hours of all the calculations that this pair draws on, most of which other records share. A card is a GPU.", "programs": ["dft", "dft", "PET-MAD-S 1.6.0", "simple-dftd3 1.7"], "r²SCAN+rVV10": {"core_hours": 2049.93}, "rev-vdW-DF2": {"core_hours": 407.79}, "optB88-vdW": {"core_hours": 409.72}, "HSE06-D3(BJ)": {"core_hours": 29.68, "card_hours": 0.09}, "ωB97M-V": {"core_hours": 76.52, "card_hours": 0.2}, "searches, and other runs": {"core_hours": 925.9, "card_hours": 0.25}}}